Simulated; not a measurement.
{"formula": "SrCuVSe3", "space_group": "P2_1/m", "property": "band gap", "method": {"name": "HSE06, without phonons or spin–orbit coupling", "program": "dft", "known_error": "In our tests on 44 magnetic insulators of 3d metals, HSE06 missed the measured gap, mostly an edge of absorption, by 0.7 eV on average, and was usually too wide."}, "notes": ["The least direct gap is taken within one spin.", "HSE06's band edges were sought on its k-mesh, at points where the ground state's bands lie at or near their edges, and where its own levels pointed to a narrower gap. So a place that symmetry doesn't fix is usually taken from those bands, and is only rough.", "HSE06 can open a false gap in a magnetic chalcogenide, pnictide or intermetallic compound of V, Cr, Fe, Co or Ni that is really a metal, or make a real gap far too wide: in one of our tests three times the measured one.", "Coordinates of k are in the reciprocal axes of the conventional cell.", "The remaining notes are on the crystal's structure and ground state.", "Without a U, r²SCAN can turn an insulating sulfide or selenide with moments into a metal, as r²SCAN did GaV₄S₈ in our tests, though most such metals had no gap in HSE06 either.", "r²SCAN can give a metal moments that are too large, or that the real one lacks, and can choose the wrong order."], "caution": "The crystal's structure or ground state is in some doubt; see the notes after the results.", "values": {"band_gap_eV": 0.93, "gap_type": "indirect", "valence_top_at": "Γ", "conduction_bottom_at": "near k = (0, 0.22, 0.5)", "least_direct_gap_eV": 1.11, "least_direct_gap_at": "near k = (0, 0.14, 0)"}, "structure": {"cell": {"a": 7.908, "b": 3.932, "c": 8.907, "beta": 106.58}, "sites": [["Sr", "2e", 0.2098, 0.25, 0.2469], ["Cu", "2e", 0.082, 0.25, 0.5897], ["V", "2e", 0.6797, 0.25, 0.1595], ["Se", "2e", 0.1093, 0.25, 0.8645], ["Se", "2e", 0.5461, 0.25, 0.8547], ["Se", "2e", 0.7565, 0.25, 0.4623]], "relaxed_in": "r²SCAN", "starting_structure": "a calculated one from the Open Quantum Materials Database"}, "ground_state": {"method": "r²SCAN", "program": "dft", "energy_above_hull_meV_per_atom": 64, "band_gap_eV": 0.0, "magnetic_order": "ferromagnetic", "kind_of_order_is_decided_in_this_method": false}, "notes_on_the_results": {"notes": ["Both edges belong to the majority spin.", "The structure was relaxed as a metal's, since r²SCAN leaves it no gap.", "The remaining notes are on the crystal's structure and ground state.", "The search of magnetic orders also led to another form, with space group P-1 and 22.10 Å³ per atom, which is 4 meV per atom lower.", "The magnetic order is undecided, since the lowest states are too close to rank with confidence."]}, "run_times": {"this_property": ["HSE06 single point with band energies (12 atoms, 70 k-points, bands at 10 k-points, spin-polarised): 96 s on 16 vCPUs (AMD EPYC).", "HSE06 single point with band energies (12 atoms, 70 k-points, bands at 10 k-points, spin-polarised): 61 s on 32 vCPUs (AMD EPYC).", "PBEsol+U single point, 2 runs (12 atoms, 12 k-points, spin-polarised): 10 to 13 s each on 4 vCPUs (AMD EPYC).", "PBEsol+U search for the lowest filling of the orbitals (12 atoms, 12 k-points, spin-polarised, light settings): 2.3 min on 4 vCPUs (AMD EPYC).", "Together these used 69 vCPU-minutes."]}}